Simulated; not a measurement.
{"formula": "Ba2CuUO6", "space_group": "I4/mmm", "property": "dielectric response", "method": {"name": "r²SCAN finite displacements for the vibrations and the Born charges, by forces and Berry phases, and HSE06 perturbation theory for the electronic permittivity, at 0 K, in its magnetic order and averaged over that order's domains", "program": "dft", "known_error": "In our tests of this method on magnetic insulators in which HSE06 gave a value, most of them with a U, the electronic permittivity was typically 5% from the measured one (12 crystals, whose mean errors reached 10%), and the static one typically 7% (15, many measured at room temperature, whose mean errors reached 21%)."}, "notes": ["Perturbation theory here doesn't take r²SCAN with spin, so the electronic permittivity is HSE06's, on the same structure.", "The indices and the reflectance, at normal incidence, hold well below the gap and above the vibrations, and the polarisability is by Clausius and Mossotti's relation. A single permittivity is a mean over directions, and the single index and the reflectance follow from the mean electronic permittivity. The principal indices are listed lowest first, and the birefringence is their spread.", "Tensors have x along a and y in the plane of a and b, and a Born tensor is that of the atom at its site's listed position, with a row for each direction of the field. An element's sites are numbered in the structure's order.", "The listed frequencies are harmonic, at Γ and transverse, with each degenerate set given once, and a negative one is imaginary. Stability away from Γ wasn't calculated.", "The values leave out spin–orbit coupling.", "The remaining notes are on the crystal's structure and ground state.", "With spin–orbit coupling a gap in r²SCAN is usually too narrow, so it needn't be nearer the real one than the gap without.", "r²SCAN can choose the wrong magnetic order, or give one to a crystal that really has none."], "caution": "Some of these results are doubtful; see the notes after them.", "values": {"static_permittivity": null, "electronic_permittivity": 4.41, "ionic_permittivity": null, "refractive_index": 2.1, "principal_refractive_indices": [2.037, 2.131, 2.131], "birefringence": 0.093, "reflectance_below_the_gap": 0.126, "electronic_polarisability_Å3_per_formula_unit": 18.9, "static_permittivity_tensor": null, "electronic_permittivity_tensor": [[4.54, 0, 0], [0, 4.54, 0], [0, 0, 4.15]], "born_charges_e": [{"site": "Ba", "mean": 2.77, "tensor": [[2.72, 0, 0], [0, 2.72, 0], [0, 0, 2.88]]}, {"site": "Cu", "mean": 2.52, "tensor": [[2.82, 0, 0], [0, 2.82, 0], [0, 0, 1.92]]}, {"site": "U", "mean": 5.77, "tensor": [[5.93, 0, 0], [0, 5.93, 0], [0, 0, 5.44]]}, {"site": "O1", "mean": -2.2, "tensor": [[-1.57, 0, 0], [0, -1.57, 0], [0, 0, -3.46]]}, {"site": "O2", "mean": -2.36, "tensor": [[-2.76, -1.32, 0], [-1.32, -2.76, 0], [0, 0, -1.55]]}], "infrared_active_frequencies_cm-1": [89, 103, 139, 226, 265, 274, 285, 560, 569], "permittivity_that_each_adds": null, "other_optical_frequencies_cm-1": [-56, -45, 80, 113, 197, 313, 358, 381, 440, 734], "highest_polar_longitudinal_frequency_cm-1": 702}, "structure": {"cell": {"a": 5.769, "c": 8.93}, "sites": [["Ba", "4d", 0, 0.5, 0.25], ["Cu", "2a", 0, 0, 0], ["U", "2b", 0, 0, 0.5], ["O", "4e", 0, 0, 0.2733], ["O", "8h", 0.2421, 0.2421, 0]], "relaxed_in": "r²SCAN", "starting_structure": "a calculated one from the Materials Project"}, "ground_state": {"method": "r²SCAN", "program": "dft", "energy_above_hull_meV_per_atom": 21, "magnetic_order": "antiferromagnetic"}, "notes_on_the_results": {"notes": ["The static permittivity is too unsure to count as a result. A vibration at Γ is imaginary, at 56i cm⁻¹, so in r²SCAN the crystal would distort, unless zero-point motion or heat holds it. The ions' response holds only at a minimum. Moving the atoms along the vibration at 56i cm⁻¹ would lower the space group to I4/m. As calculated, the static permittivity would be 16.0 in the plane of a and b and 23.5 along c, with a mean of 18.5.", "The lowest optical vibration's kinetic energy is 100% O, and the highest one's 100% O.", "By site, the lowest vibration's kinetic energy is 100% O2.", "Where the gap without exact exchange is narrow or closed, as it is here, HSE06's electronic permittivity can be far off.", "The structure's symmetry forbids piezoelectricity.", "For comparison, the crystal was relaxed again and calculated wholly in PBEsol, with a U of 7 eV on Cu. Its volume there is 1.8% smaller. Its gap on the k-mesh is then 1.41 eV. That gives a mean electronic permittivity of 5.53 and no firm static one, with the lowest vibration at 84i cm⁻¹. That relaxation, and any run in PBEsol with phonons or Berry phases, count in this record's times, but not in its values.", "The remaining notes are on the crystal's structure and ground state.", "Without a U, the gap in r²SCAN of a compound with moments on an open d shell can be several times too narrow."]}, "run_times": {"this_property": ["r²SCAN finite-difference Γ-point phonons with their ground state (20 atoms, 72 k-points, spin-polarised): 20 min on 16 vCPUs (Intel Xeon).", "r²SCAN single point with Berry-phase polarisation, 16 runs (20 atoms, 180 k-points, spin-polarised): 91 s to 6.4 min each on 16 vCPUs (Intel Xeon), summing to 52 min.", "HSE06 single point (20 atoms, 32 k-points, spin-polarised): 3.3 min on 16 vCPUs (Intel Xeon).", "HSE06 DFPT permittivity and Born charges with their ground state (20 atoms, 32 k-points, spin-polarised): 19 min on 32 vCPUs (Intel Xeon).", "PBEsol+U single point, 4 runs (20 atoms, 32 k-points, spin-polarised): from 25 s (light settings) to 42 s on 4 vCPUs (Intel Xeon), summing to 2.1 min.", "PBEsol+U single point (20 atoms, 150 k-points, spin-polarised): 24 s on 16 vCPUs (Intel Xeon).", "PBEsol+U search for the lowest filling of the orbitals, 2 runs (20 atoms, 8 k-points, spin-polarised, light settings): 15 to 52 s each on 4 vCPUs (Intel Xeon).", "PBEsol+U relaxation (20 atoms, 32 k-points, spin-polarised, 6 steps): 53 s on 16 vCPUs (Intel Xeon).", "PBEsol+U single point with band energies, 3 runs (20 atoms, 150 k-points, spin-polarised): from 30 s (bands at 20 k-points) to 48 s (bands at 60 k-points) on 16 vCPUs (Intel Xeon), summing to 1.8 min.", "PBEsol+U DFPT Γ-point phonons, permittivity and Born charges with their ground state (20 atoms, 72 k-points, 288-point k-mesh for the field's response in a reduced basis, spin-polarised): 36 min on 16 vCPUs (Intel Xeon).", "Together these used 41 vCPU-hours."]}}